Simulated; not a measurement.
{"formula": "V4MoFe3", "space_group": "Pmmm", "property": "magnetic moments under pressure", "method": {"name": "r²SCAN, from cells of slightly less and more volume with the shape and atoms relaxed, at 0 K", "program": "dft", "known_error": "In our tests of r²SCAN on three strongly magnetic metals, the net moment's fall with pressure was within 12% of the measured one in two of them, but three times too small in YFe₂, and in 29 crystals whose d ln m/d ln V was 1 or more, another meta-GGA found no magnetic order in half, and typically differed by a factor of two in the rest."}, "notes": ["r²SCAN can give V, Cr or Mn moments that are too large, or that the real metal lacks, and may then make it far too soft. In one test, on ten metals in which a third or more of the atoms were of those elements and had at least 1 μB, three bulk moduli were 24 to 43% below the measured ones, and the rest within 18%.", "The remaining notes are on the crystal's structure and ground state.", "r²SCAN puts the magnetic metals Cr, Fe and Co too low in energy beside many of their compounds, so one that has been made can seem unstable, most of all where that element is among its competing phases.", "r²SCAN can give a metal moments that are too large, or that the real one lacks, and can choose the wrong order."], "values": {"log_moment_slope_with_log_volume": 2.97, "hydrostatic_bulk_modulus_GPa": 133}, "structure": {"cell": {"a": 2.992, "b": 4.186, "c": 8.379}, "sites": [["V", "1a", 0, 0, 0], ["V", "1c", 0, 0, 0.5], ["V", "2r", 0, 0.5, 0.2549], ["Mo", "1f", 0.5, 0.5, 0], ["Fe", "1h", 0.5, 0.5, 0.5], ["Fe", "2s", 0.5, 0, 0.2535]], "relaxed_in": "r²SCAN", "starting_structure": "a calculated one from the Alexandria database"}, "ground_state": {"method": "r²SCAN", "program": "dft", "energy_above_hull_meV_per_atom": 53, "magnetic_order": "ferrimagnetic"}, "notes_on_the_results": {"notes": ["With 2% less and more volume (steps of 0.02 in ln V), and the shape and atoms relaxed, in the same magnetic order, the pressure changes by +2.83 and −2.51 GPa, which is a bulk modulus of 133 GPa. Each 1% of volume changes a by 0.29%, b by 0.35% and c by 0.37%.", "The integral of the spin density's size, which is 1.73 μB per atom, changes by −5.82% when squeezed and by +6.07% when stretched, so d ln m/d ln V is 2.97. The net moment changes by +0.056 and −0.117 μB per formula unit."]}, "run_times": {"this_property": ["r²SCAN relaxation in a fixed cell, 6 runs (8 atoms, 840 k-points, spin-polarised): from 13 s (2 steps) to 45 s (3 steps) on 16 vCPUs, summing to 2.7 min."]}}